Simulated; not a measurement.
{"formula": "C10H16O4", "space_group": "P-1", "property": "band gap under pressure", "method": {"name": "r²SCAN+rVV10, from cells of slightly less and more volume with the shape and atoms relaxed, at 0 K", "program": "dft", "known_error": "In our tests of r²SCAN on nine mostly stiff crystals without moments, the gap's dE/d ln V was on average 1.0 eV from the measured one and its dE/dP 7 meV per GPa, though a soft crystal's error per GPa can be many times that."}, "notes": ["Its molecules, chains or layers are only weakly bound to one another, so the modulus, and any slope per GPa, is rough.", "The remaining notes are on the crystal's structure and ground state.", "In a crystal of molecules, the gap in r²SCAN+rVV10 was typically 35 to 45% narrower than by G₀W₀ in our tests."], "caution": "Some of these results are doubtful; see the notes after them.", "structure": {"cell": {"a": 6.152, "b": 6.826, "c": 11.084, "alpha": 96.22, "beta": 102.55, "gamma": 99.95}, "sites": [["C", "2i", 0.0257, 0.4574, 0.3326], ["C", "2i", 0.1286, 0.2813, 0.2899], ["C", "2i", 0.1687, 0.7469, 0.1563], ["C", "2i", 0.2066, 0.6492, 0.3762], ["C", "2i", 0.2582, 0.3275, 0.1898], ["C", "2i", 0.2993, 0.7634, 0.0528], ["C", "2i", 0.3268, 0.6998, 0.2726], ["C", "2i", 0.4332, 0.5213, 0.2372], ["C", "2i", 0.4548, 0.2394, 0.8883], ["C", "2i", 0.477, 0.1172, 0.6831], ["H", "2i", -0.0061, 0.1474, 0.2565], ["H", "2i", 0.047, 0.2057, 0.605], ["H", "2i", 0.0521, 0.579, 0.5908], ["H", "2i", 0.0137, 0.6314, 0.1256], ["H", "2i", 0.1092, 0.5184, 0.7432], ["H", "2i", 0.1158, 0.8872, 0.182], ["H", "2i", 0.1419, 0.3411, 0.1024], ["H", "2i", 0.2456, 0.2483, 0.3712], ["H", "2i", 0.2485, 0.022, 0.5243], ["H", "2i", 0.2372, 0.6374, 0.9764], ["H", "2i", 0.3364, 0.6256, 0.4555], ["H", "2i", 0.3464, 0.2064, 0.1688], ["H", "2i", 0.29, 0.9014, 0.0121], ["H", "2i", 0.343, 0.2134, 0.9513], ["H", "2i", 0.4467, 0.501, 0.6788], ["H", "2i", 0.4613, 1.019, 0.3426], ["O", "2i", 0.1189, 0.8166, 0.4202], ["O", "2i", 0.3171, 0.1508, 0.5805], ["O", "2i", 0.3701, 0.0828, 0.7839], ["O", "2i", 0.4347, 0.4284, 0.8519]], "relaxed_in": "r²SCAN+rVV10", "starting_structure": "a measured one from the Crystallography Open Database"}, "values": {"gap_slope_with_pressure_meV_per_GPa": null, "gap_slope_with_log_volume_eV": null, "least_direct_gap_slope_with_log_volume_eV": -3.05, "hydrostatic_bulk_modulus_GPa": 14.7}, "ground_state": {"method": "r²SCAN+rVV10", "program": "dft", "energy_above_hull_meV_per_atom": 154, "band_gap_eV": 5.86, "magnetic_order": "none"}, "notes_on_the_results": {"notes": ["With 2% less and more volume (steps of 0.02 in ln V), and the shape and atoms relaxed, the pressure changes by +0.33 and −0.26 GPa, which is a bulk modulus of 14.7 GPa. Each 1% of volume changes a by 0.19%, b by 0.38% and c by 0.44%, and the angles too.", "The r²SCAN+rVV10 gap changes by +63 meV when squeezed and by −73 meV when stretched. Those make no single slope. The squeezed side alone gives a dE/d ln V of −3.17 eV and the stretched side −3.67, and neither counts as a result.", "The least direct gap changes by +61 meV when squeezed and by −61 meV when stretched, so its dE/d ln V is −3.05 eV and its dE/dP is 208.0 meV per GPa.", "The remaining notes are on the crystal's structure and ground state.", "Its volume ends 7% smaller than in the measured structure from which it began. The calculation leaves out thermal and zero-point expansion."]}, "run_times": {"this_property": ["r²SCAN+rVV10 relaxation in a fixed cell, 11 runs (60 atoms, 108 k-points): from 25 s (1 step) to 2.5 min (8 steps) on 16 vCPUs, summing to 15 min.", "r²SCAN+rVV10 single point with band energies, 3 runs (60 atoms, 24 k-points, bands at 48 k-points): 9 to 19 s each on 16 vCPUs, summing to 46 s.", "Together these used 4.3 vCPU-hours."]}}